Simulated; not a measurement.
{"formula": "TiSn(BO3)2", "space_group": "R-3", "property": "infrared spectrum", "method": {"name": "r²SCAN, from the harmonic vibrations at Γ and the Born charges", "program": "dft", "known_error": "In our tests of r²SCAN on 200 measured infrared and Raman lines of 41 crystals, half of the frequencies were within 1.6% and nine in ten within 7%, soft ones worst, but no intensity was compared with a measurement."}, "notes": ["By symmetry, the optical modes are 4Ag + 4Eg, seen in Raman spectra alone; and 5Au + 5Eu, seen in infrared spectra alone.", "Only a few kinds of bond are examined in naming a mode's motion, so it may also stretch others.", "The lines are at their harmonic, transverse frequencies, and a negative one is imaginary. Stability away from Γ wasn't calculated. Intensities are areas, averaged over directions and for a mole of the formula as it's written. A relative one has the largest as 100, and is null where symmetry forbids the line. Brackets give the direction of the field that is absorbed. Only the main shares of the kinetic energy are given.", "The values leave out spin–orbit coupling.", "The remaining notes are on the crystal's structure and ground state.", "The gap in r²SCAN is typically 20 to 30% too narrow, by our tests."], "caution": "Some of these results are doubtful; see the notes after them.", "values": {"infrared_active_lines": 10, "strongest_line_cm-1": null, "as_calculated_for_the_unstable_structure": {"strongest_line_cm-1": 1198, "its_intensity_km_per_mol": 8075, "total_intensity_km_per_mol": 16606, "highest_polar_longitudinal_frequency_cm-1": 1351, "lines": [{"frequency_cm-1": -82, "symmetry": "Au (∥ c)", "relative_intensity": 16, "raman_active": false, "kinetic_energy": "O 49%, Sn 44%"}, {"frequency_cm-1": 65, "symmetry": "Eu (⊥ c)", "relative_intensity": 9, "raman_active": false, "kinetic_energy": "Sn 56%, O 30%"}, {"frequency_cm-1": 180, "symmetry": "Au (∥ c)", "relative_intensity": 1, "raman_active": false, "kinetic_energy": "O 90%", "motion": "turns BO₃ groups"}, {"frequency_cm-1": 182, "symmetry": "Eg", "relative_intensity": null, "raman_active": true, "kinetic_energy": "O 90%", "motion": "shifts BO₃ groups"}, {"frequency_cm-1": 219, "symmetry": "Eu (⊥ c)", "relative_intensity": 6, "raman_active": false, "kinetic_energy": "O 97%", "motion": "turns BO₃ groups"}, {"frequency_cm-1": 250, "symmetry": "Ag", "relative_intensity": null, "raman_active": true, "kinetic_energy": "O 94%", "motion": "turns BO₃ groups"}, {"frequency_cm-1": 304, "symmetry": "Eu (⊥ c)", "relative_intensity": 49, "raman_active": false, "kinetic_energy": "Ti 68%, O 30%", "motion": "stretches Ti–O"}, {"frequency_cm-1": 372, "symmetry": "Au (∥ c)", "relative_intensity": 9, "raman_active": false, "kinetic_energy": "Ti 81%"}, {"frequency_cm-1": 373, "symmetry": "Eg", "relative_intensity": null, "raman_active": true, "kinetic_energy": "O 95%", "motion": "turns BO₃ groups"}, {"frequency_cm-1": 412, "symmetry": "Ag", "relative_intensity": null, "raman_active": true, "kinetic_energy": "O 75%, B 25%", "motion": "shifts BO₃ groups"}, {"frequency_cm-1": 592, "symmetry": "Eu (⊥ c)", "relative_intensity": 4, "raman_active": false, "kinetic_energy": "O 86%", "motion": "bends BO₃ groups"}, {"frequency_cm-1": 616, "symmetry": "Eg", "relative_intensity": null, "raman_active": true, "kinetic_energy": "O 89%", "motion": "bends BO₃ groups"}, {"frequency_cm-1": 691, "symmetry": "Au (∥ c)", "relative_intensity": 8, "raman_active": false, "kinetic_energy": "B 81%, O 19%", "motion": "bends BO₃ groups"}, {"frequency_cm-1": 722, "symmetry": "Ag", "relative_intensity": null, "raman_active": true, "kinetic_energy": "B 69%, O 31%", "motion": "bends BO₃ groups"}, {"frequency_cm-1": 969, "symmetry": "Au (∥ c)", "relative_intensity": 3, "raman_active": false, "kinetic_energy": "O 99%", "motion": "stretches B–O symmetrically"}, {"frequency_cm-1": 994, "symmetry": "Ag", "relative_intensity": null, "raman_active": true, "kinetic_energy": "O 100%", "motion": "stretches B–O symmetrically"}, {"frequency_cm-1": 1198, "symmetry": "Eu (⊥ c)", "relative_intensity": 100, "raman_active": false, "kinetic_energy": "B 76%, O 23%", "motion": "stretches B–O antisymmetrically"}, {"frequency_cm-1": 1222, "symmetry": "Eg", "relative_intensity": null, "raman_active": true, "kinetic_energy": "B 75%, O 25%", "motion": "stretches B–O antisymmetrically"}]}}, "structure": {"cell": {"a": 4.898, "c": 16.073}, "sites": [["Ti", "3a", 0, 0, 0], ["Sn", "3b", 0, 0, 0.5], ["B", "6c", 0, 0, 0.264], ["O", "18f", 0.0266, 0.4233, 0.4048]], "relaxed_in": "r²SCAN", "starting_structure": "a calculated one, made by putting other elements into a structure from the Materials Project or the Crystallography Open Database and relaxing it with the learned potential PET-OMat"}, "ground_state": {"method": "r²SCAN", "program": "dft", "energy_above_hull_meV_per_atom": 66, "magnetic_order": "none"}, "notes_on_the_results": {"notes": ["No line or strength counts as a value, since the structure is unstable.", "The Born charges, as means over directions and each element's atoms, are 6.19 for Ti, 3.86 for Sn, 2.69 for B and −2.57 for O. A line's dipole needn't follow from the mean Born charges, since their principal values run from 0.68 to 3.69 for B and from −3.94 to −0.97 for O.", "An imaginary frequency means that in r²SCAN the crystal would distort along that vibration. Moving the atoms along the vibration at 82i cm⁻¹ would lower the space group to R3."]}, "run_times": {"this_property": ["r²SCAN DFPT Γ-point phonons, permittivity and Born charges with their ground state (10 atoms, 196 k-points, further k-points of its own for the field's response): 23 s on 16 vCPUs (Intel Xeon)."]}}